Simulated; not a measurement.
{"subject": "Diffusion of one W adatom on Cu(111) with In in a quarter of its top layer", "series": ["Adatoms on Cu(111) with In in a quarter of its top layer, in which the adatom changes", "W adatoms on Cu(111), with a solute in a quarter of its top layer, in which the solute changes"], "substrate": "The cell has Cu₆₀In₄ and one adatom, in 10.07 × 10.07 Å at 60°, and is 21.7 Å high. It was cut from the fcc crystal (a = 3.561 Å in r²SCAN+rVV10), with close-packed rows along x, and its lowest 32 atoms are held. The added element's arrangement is a chosen model, p(2×2), and wasn't compared with others, such as mixed, clustered or misfitted ones. The clean slab was relaxed in each semilocal method, also from one random shake, which found nothing lower by over 0.02 eV. No other reconstruction was tried, whatever the real face does.", "method": {"r²SCAN+rVV10": "Plane-wave PAW in the DFT code, with a cutoff of 450 eV (the middle of a smooth one), 3 × 3 k-points centred on Γ, Gaussian smearing of 0.15 eV extrapolated to zero, and a dipole correction. Spin is collinear, with a free moment. Each site and saddle is converged to 0.03 eV/Å on DFT's own forces, and each saddle's DFT curvature along its path is negative or nearly zero, unless a doubt says otherwise. Forces had an SCF tolerance of 1e-6 eV an atom, which is looser than the default. Each energy had the default, and the program's search for lower electronic states.", "PBEsol": "Converged in the same way at its own lattice constant (+0.1%), with a cutoff of 420 eV. Its points began at r²SCAN+rVV10's, and it had no search of its own for other sites or paths.", "RPBE": "Converged in the same way at its own lattice constant (+3.2%), with a cutoff of 420 eV. Its points began at r²SCAN+rVV10's, and it had no search of its own for other sites or paths.", "search": "The learned potential PET-MAD-S v1.6.0 and then PET-OMat-S v1.0.0, corrected to this case's 40 r²SCAN+rVV10 points, proposed the structures. From 10 unlike places it found 2 sites and traced 1 path between sites, and 5 exchanges with one surface atom, of which DFT followed the lowest if it came within about 0.6 eV of the hops. Every energy here is DFT's, but which sites a saddle joins, and the stability of each point in other directions, rest on that corrected potential.", "left_out": "The energies have no zero-point or thermal part, and no spin–orbit coupling. The cell is neutral, and the surface has no defects but those named."}, "known_errors": ["No measurement on a strained, capped, alloyed or partly covered metal was compared. Against 87 measured barriers on flat faces, mostly of metals, r²SCAN+rVV10's median error is 26% (0.08 eV), more often too high than too low, which misses our mark of 20%. Between cases that share an adatom or a substrate and differ by over 0.1 eV, it has the right order in 169 of 186 pairs, with a mean error of 47% of the mean difference. The measurements have errors too, and those of different laboratories sometimes differ severalfold. On the 67 that all three have, the median errors are 25% in r²SCAN+rVV10, 26% in PBEsol and 19% in RPBE.", "Against 26 measured adsorption energies of metal atoms, nearly all on metals, r²SCAN+rVV10's median error is 26% (0.53 eV; always guessing the measured median gives 15%), and it binds too strongly in 21. That misses our mark of 10%.", "A harder search from other starts, begun on another potential, was made for 24 random cases of this sort. It changed none of 31 barriers by over 0.03 eV, and 2 more had a value in only one of the searches. Rearranged structures are only met by chance, and it met one over 0.1 eV below the usual search's lowest in 1 of those cases. In one its lowest site was 1.6 eV (20%) higher.", "In 15 random cases on flat metals, two more layers with a finer k-mesh and more vacuum changed barriers by a mean of 0.01 eV (2% of their mean size) and at most 0.03 eV, and adsorption energies by a mean of 0.04 eV (1% or less of their mean size) and at most 0.14 eV. In 1 case the larger cell gave no barrier. In one more the two cells' lowest sites were unlike structures, 2.8 eV apart.", "In 11 random cases on flat metals, a wider cell changed barriers by a mean of 0.01 eV (3% of their mean size) and at most 0.07 eV, and adsorption energies by a mean of 0.04 eV (1% of their mean size) and at most 0.11 eV. In one more the two cells' lowest sites were unlike structures, 1.1 eV apart."], "meanings": "An adsorption energy is from the clean slab and the free atom, and is negative where the atom binds. A barrier for hopping is the highest saddle on the lowest route that was found from the adatom's lowest site to a copy of it, less that site's energy. A structure counts as rearranged, and not as a site, if an atom of the slab has left its place, or if the adatom lies over 2 Å below where it would touch the slab from above (by covalent radii). In an exchange the adatom takes a surface atom's place, and that atom becomes the adatom. Its barrier also counts from the lowest site.", "doubts": ["Some of these results are doubtful; see the notes after them."], "energies_eV": {"barrier for hopping, in the easiest direction": {"r²SCAN+rVV10": 0.628, "PBEsol": 0.763, "RPBE": 0.594}, "barrier for exchange with a surface atom": {"r²SCAN+rVV10": 0.815, "PBEsol": 0.847, "RPBE": 0.651}, "adsorption energy": {"r²SCAN+rVV10": -3.752, "PBEsol": -4.487, "RPBE": -3.253}, "energy after an exchange, from the adatom's lowest site": {"r²SCAN+rVV10": -1.388}, "adsorption energy in the rearranged structure": {"r²SCAN+rVV10": -4.064}}, "agreement_between_methods": ["The barrier for hopping spans 0.169 eV among these 3 methods, or 26% of their mean size.", "The adsorption energy spans 1.234 eV among these 3 methods, or 32% of their mean size.", "Of the easiest hop and exchange, the easiest hop is lower in r²SCAN+rVV10, PBEsol and RPBE.", "They agree on the sign of each energy that more than one of them gives."], "rates_per_second": {"about": "At 25, 100, 250 and 400 °C, for crossing one copy of that saddle from the site that its barrier counts from, by transition-state theory with no tunnelling or recrossing. Every method takes r²SCAN+rVV10's prefactors, which treat the adatom alone, on a held slab, as a quantum harmonic oscillator. The prefactors haven't been checked against measurements, and an error of 0.1 eV in a barrier changes a rate 49-fold at 25 °C and 5.6-fold at 400 °C.", "hopping, in the easiest direction": {"prefactor": "1.8e12, 1.8e12, 1.8e12, 1.8e12 (from vibrations of 2.4, 2.4 and 3.4 THz at the site, and 2.9 and 3.7 THz across the saddle)", "r²SCAN+rVV10": "4.4e1, 6.0e3, 1.6e6, 3.6e7", "PBEsol": "2.3e-1, 9.0e1, 8.1e4, 3.5e6", "RPBE": "1.6e2, 1.7e4, 3.4e6, 6.5e7", "fastest_over_slowest": "7.2e2, 1.9e2, 42, 18"}, "exchange with a surface atom": {"prefactor": "1.8e12, 1.8e12, 1.8e12, 1.8e12 (assumed to be that for hopping in the easiest direction, so these rates may be tenfold off or more)", "r²SCAN+rVV10": "3.0e-2, 1.8e1, 2.5e4, 1.4e6", "PBEsol": "8.7e-3, 6.6e0, 1.3e4, 8.2e5", "RPBE": "1.8e1, 2.9e3, 9.7e5, 2.4e7", "fastest_over_slowest": "2.1e3, 4.4e2, 77, 29"}}, "routes_in_r²SCAN+rVV10": {"barrier for hopping, in the easiest direction": "Routes of this height span the whole plane. On the corrected potential one of them has 2 moves, of 2.9 and 2.9 Å, and advances by (-2.5, -4.4) Å.", "barrier for exchange with a surface atom": "On the corrected potential the Cu atom that is pushed out ends 3.0 Å from where the adatom was."}, "sites_and_saddles_in_r²SCAN+rVV10": {"lowest site": {"place": "an fcc hollow (above no atom of the second layer)", "nearest_neighbours_A": "3 Cu at 2.48, 3 In at 3.00", "height_over_the_clean_slab's_outermost_atom_A": 1.11, "most_displaced_atom_of_the_slab": "In, by 0.25 Å", "adatom's_Bader_charge_e": 0.16, "adatom's_Hirshfeld_moment_muB": 2.66, "cell's_moment_muB": 2.93, "change_in_the_work_function_eV": -0.26, "atoms_around_the_adatom_A": "W 0.00 0.00 0.00; Cu 1.31 -0.76 -1.96; Cu 0.00 1.52 -1.96; Cu -1.31 -0.76 -1.96; In 2.49 1.44 -0.86; In 0.00 -2.87 -0.86; In -2.49 1.44 -0.86; Cu 1.27 0.74 -3.92; Cu 0.00 -1.47 -3.92; Cu -1.27 0.74 -3.92"}, "saddle of the hop": {"energy_over_the_lowest_site_eV": 0.628, "place": "the site atop an atom", "nearest_neighbours_A": "1 Cu at 2.33, 2 In at 2.81", "height_over_the_clean_slab's_outermost_atom_A": 1.21, "most_displaced_atom_of_the_slab": "Cu, by 0.35 Å", "adatom's_Bader_charge_e": 0.18, "adatom's_Hirshfeld_moment_muB": 3.22, "cell's_moment_muB": 3.38, "change_in_the_work_function_eV": -0.27, "adatom's_rough_share_of_the_motion_along_the_path": 0.94, "atoms_around_the_adatom_A": "W 0.00 0.00 0.00; Cu 0.00 0.00 -2.33; In -1.32 -2.31 -0.91; In 1.34 2.30 -0.91; Cu -2.44 -0.06 -1.88; Cu -1.17 2.14 -1.88; Cu 1.19 -2.14 -1.88; Cu 2.45 0.04 -1.88"}, "saddle of the exchange": {"energy_over_the_lowest_site_eV": 0.815, "nearest_neighbours_A": "1 Cu at 2.43, 2 Cu at 2.44, 1 In at 2.91", "height_over_the_clean_slab's_outermost_atom_A": 1.1, "most_displaced_atom_of_the_slab": "Cu, by 1.18 Å, with its neighbours 2 Cu at 2.33, 1 W at 2.43, 2 In at 2.58 Å", "adatom's_Bader_charge_e": 0.23, "adatom's_Hirshfeld_moment_muB": 2.54, "cell's_moment_muB": 2.75, "change_in_the_work_function_eV": -0.2, "adatom's_rough_share_of_the_motion_along_the_path": 0.02, "atoms_around_the_adatom_A": "W 0.00 0.00 0.00; Cu -1.96 -1.13 -0.88; Cu 1.20 -0.79 -1.97; Cu -0.08 1.43 -1.97; In 2.42 1.39 -0.81; In -2.60 1.36 -1.03; In -0.12 -2.93 -1.03; Cu 1.13 0.65 -3.94; Cu 1.13 3.53 -1.87; Cu 3.62 -0.78 -1.87; Cu -0.16 -1.53 -3.88; Cu -1.41 0.63 -3.88"}, "end of the exchange": {"energy_over_the_lowest_site_eV": -1.388, "place": "in the place of the atom that it pushed out", "nearest_neighbours_A": "1 Cu at 2.44, 2 Cu at 2.51, 3 Cu at 2.55, 2 Cu at 2.59, 2 In at 2.75", "height_over_the_clean_slab's_outermost_atom_A": -0.73, "most_displaced_atom_of_the_slab": "Cu, by 2.46 Å, with its neighbours 2 Cu at 2.43, 1 W at 2.44 Å", "adatom's_Bader_charge_e": 0.37, "adatom's_Hirshfeld_moment_muB": 0.0, "change_in_the_work_function_eV": -0.3, "atoms_around_the_adatom_A": "W 0.00 0.00 0.00; Cu -1.33 -0.77 1.89; Cu 2.51 -0.06 0.01; Cu 1.21 2.20 0.01; Cu -0.04 1.46 -2.08; Cu 1.25 -0.76 -2.08; Cu -1.28 -0.74 -2.08; Cu -2.59 0.01 -0.04; Cu -1.29 -2.25 -0.04; In 1.27 -2.26 0.93; In -1.32 2.23 0.93; Cu 2.49 1.44 -2.03; Cu 0.00 -2.91 -2.04; Cu -2.53 1.45 -2.04"}, "other site 1": {"energy_over_the_lowest_site_eV": 0.028, "place": "an hcp hollow (above an atom of the second layer)", "nearest_neighbours_A": "3 Cu at 2.48, 3 In at 3.01", "height_over_the_clean_slab's_outermost_atom_A": 1.13, "most_displaced_atom_of_the_slab": "In, by 0.26 Å", "adatom's_Bader_charge_e": 0.16, "adatom's_Hirshfeld_moment_muB": 2.74, "cell's_moment_muB": 2.93, "change_in_the_work_function_eV": -0.27, "atoms_around_the_adatom_A": "W 0.00 0.00 0.00; Cu 0.00 -1.51 -1.97; Cu 1.31 0.76 -1.97; Cu -1.31 0.76 -1.97; In -2.49 -1.44 -0.87; In 0.00 2.88 -0.87; In 2.49 -1.44 -0.87; Cu 0.00 0.00 -3.96"}, "rearranged structure": {"energy_over_the_lowest_site_eV": -0.312, "nearest_neighbours_A": "1 Cu at 2.47, 1 Cu at 2.49, 4 Cu at 2.50, 1 Cu at 2.53, 1 Cu at 2.54, 1 In at 2.75", "height_over_the_clean_slab's_outermost_atom_A": -0.8, "most_displaced_atom_of_the_slab": "Cu, by 2.91 Å, with its neighbours 1 Cu at 2.32, 1 Cu at 2.44, 1 In at 2.53, 1 In at 2.61 Å", "adatom's_Bader_charge_e": 0.45, "adatom's_Hirshfeld_moment_muB": 0.0, "change_in_the_work_function_eV": -0.23, "atoms_around_the_adatom_A": "W 0.00 0.00 0.00; Cu -1.21 2.15 0.09; Cu -2.49 -0.02 0.06; Cu 1.30 2.13 0.09; Cu 1.32 -0.79 -1.98; Cu -1.23 -0.79 -2.03; Cu 0.04 1.46 -2.04; Cu 2.52 -0.07 0.16; Cu -1.27 -2.20 0.05; In 0.93 -2.18 1.40; Cu -2.47 1.42 -2.01; Cu 2.56 1.40 -1.97; Cu 0.05 -2.94 -1.95; Cu 3.27 -1.45 2.03"}}, "clean_surface": {"work_function_eV": {"r²SCAN+rVV10": 4.47, "PBEsol": 4.43, "RPBE": 4.13}}, "free_atom": {"moment_muB": {"r²SCAN+rVV10": 6.0, "PBEsol": 6.0, "RPBE": 6.0}, "note": "Each is that method's lowest state, while the real atom has 4 unpaired electrons (by ASE's table)."}, "notes_on_the_results": {"doubts": ["The search met a structure in which the atom has gone beneath the surface, or displaced or reacted with its atoms, and which is 0.31 eV lower in r²SCAN+rVV10. So any barriers are those of a metastable adatom, and the barrier to that structure, which wasn't calculated, may be lower.", "The methods give the adatom unlike spins at its lowest site, with 2.7 μB in r²SCAN+rVV10, 0.0 μB in PBEsol and 2.0 μB in RPBE."]}, "run_times": ["r²SCAN+rVV10 relaxation of a bulk metal in the DFT code (1 atoms): 8 s on 8 vCPUs (AMD EPYC).", "r²SCAN+rVV10 relaxation of a clean slab (64 atoms): 334 s on 16 vCPUs (AMD EPYC).", "search for sites and paths on the learned potential PET-MAD-S v1.6.0 (65 atoms): 345 s on 8 vCPUs (AMD EPYC).", "r²SCAN+rVV10 single points that steer the search in the DFT code, 7 runs (65 atoms): 143 to 438 s each on 16 vCPUs (AMD EPYC, Intel Xeon, Intel Xeon 6975P-C).", "search for sites and paths on the learned potential PET-OMat-S v1.0.0, corrected to the DFT points so far, 7 runs (65 atoms): 220 to 342 s each on 8 vCPUs (AMD EPYC).", "r²SCAN+rVV10 points that settle a minimum, and its search for lower states, in the DFT code, 4 runs (65 atoms): 531 to 1,046 s each on 16 vCPUs (AMD EPYC 9755, Intel Xeon, Intel Xeon 6975P-C).", "r²SCAN+rVV10 points that settle a saddle, and its search for lower states, in the DFT code, 5 runs (65 atoms): 461 to 895 s each on 16 vCPUs (AMD EPYC, AMD EPYC 9755, Intel Xeon 6975P-C).", "r²SCAN+rVV10 single point of a clean slab, with the search for lower states, in the DFT code (64 atoms): 278 s on 16 vCPUs (AMD EPYC).", "r²SCAN+rVV10 states of a free atom in the DFT code (1 atoms): 31 s on 8 vCPUs (AMD EPYC).", "r²SCAN+rVV10 single points for the adatom's vibrations in the DFT code, 2 runs (65 atoms): 295 to 700 s each on 16 vCPUs (AMD EPYC, AMD EPYC 9755).", "PBEsol relaxation of a bulk metal in the DFT code (1 atoms): 7 s on 8 vCPUs (AMD EPYC).", "PBEsol relaxation of a clean slab, 2 runs (64 atoms): 18 to 183 s each on 16 vCPUs (AMD EPYC).", "PBEsol single point of a clean slab, with the search for lower states, in the DFT code (64 atoms): 142 s on 16 vCPUs (AMD EPYC).", "PBEsol states of a free atom in the DFT code (1 atoms): 13 s on 8 vCPUs (AMD EPYC).", "PBEsol points that settle a minimum, and its search for lower states, in the DFT code, 2 runs (65 atoms): 1,103 to 1,784 s each on 16 vCPUs (Intel Xeon).", "PBEsol points that settle a saddle, and its search for lower states, in the DFT code, 2 runs (65 atoms): 743 to 2,317 s each on 16 vCPUs (Intel Xeon, Intel Xeon 6975P-C).", "RPBE relaxation of a bulk metal in the DFT code (1 atoms): 6 s on 8 vCPUs (AMD EPYC).", "RPBE relaxation of a clean slab, 2 runs (64 atoms): 18 to 178 s each on 16 vCPUs (AMD EPYC).", "RPBE single point of a clean slab, with the search for lower states, in the DFT code (64 atoms): 144 s on 16 vCPUs (AMD EPYC).", "RPBE states of a free atom in the DFT code (1 atoms): 13 s on 8 vCPUs (AMD EPYC).", "RPBE points that settle a minimum, and its search for lower states, in the DFT code, 2 runs (65 atoms): 428 to 586 s each on 16 vCPUs (Intel Xeon).", "RPBE points that settle a saddle, and its search for lower states, in the DFT code, 2 runs (65 atoms): 313 to 418 s each on 16 vCPUs (AMD EPYC, Intel Xeon 6975P-C).", "r²SCAN+rVV10 points that settle a minimum, and its search for lower states, in the DFT code (65 atoms): 37 s on one H100.", "PBEsol points that settle a saddle, and its search for lower states, in the DFT code, 2 runs (65 atoms): 33 to 43 s each on one H100.", "RPBE points that settle a saddle, and its search for lower states, in the DFT code, 2 runs (65 atoms): 32 to 48 s each on one H100."]}